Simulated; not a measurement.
{"formula": "KZnSeF", "space_group": "P6_3mc", "property": "effective masses", "method": {"name": "r²SCAN without spin–orbit coupling or phonons, as the bare bands' conductivity masses, averaged over each edge's carriers at 300 K", "program": "The DFT code and BoltzTraP2 26.3.1", "known_error": "In our tests against HSE06 with spin–orbit coupling, r²SCAN's mean masses were 8% off for the electrons of 12 semiconductors and 13% off for the holes of nine, which were mostly too light."}, "notes": ["A carrier's mass is the harmonic mean over directions.", "The distance to the next band is the least at one k-point, among the states within 0.1 eV of the edge.", "Spin–orbit coupling splits a degenerate valence top, and can make the holes' density-of-states mass lighter.", "Values are capped at 50 mₑ. A heavier mass is only rough, and the interpolation's noise can make it far too light.", "The remaining notes are on the crystal's structure and ground state.", "The gap in r²SCAN is typically 20 to 30% too narrow, by our tests."], "structure": {"cell": {"a": 4.067, "c": 12.429}, "sites": [["K", "2b", "1/3", "2/3", 0], ["Zn", "2a", 0, 0, 0.2383], ["Se", "2b", "1/3", "2/3", 0.2969], ["F", "2a", 0, 0, 0.0809]], "relaxed_in": "r²SCAN", "starting_structure": "a calculated one from the Alexandria database"}, "values": {"electron_mass_mₑ": 0.23, "electron_masses_by_direction_mₑ": {"in the ab plane": 0.17, "along c": 0.74}, "electron_density_of_states_mass_mₑ": 0.27, "effective_density_of_conduction_states_at_300_K_per_cm3": 3.5e+18, "conduction_bottom_at": "Γ", "distance_to_the_next_conduction_band_eV": 0.27, "hole_mass_mₑ": 0.83, "hole_masses_by_direction_mₑ": {"in the ab plane": 0.55, "along c": "over 50"}, "hole_density_of_states_mass_mₑ": 2.9, "effective_density_of_valence_states_at_300_K_per_cm3": 1.2e+20, "valence_top_at": "Γ", "distance_to_the_next_valence_band_eV": 0.0}, "ground_state": {"method": "r²SCAN", "program": "dft", "energy_above_hull_meV_per_atom": 1, "magnetic_order": "none"}, "notes_on_the_results": {"notes": ["Holes, whose edge lies at Γ: 0.55 mₑ in the ab plane and 75 along c, with a harmonic mean of 0.83. Their density-of-states mass, with all bands and valleys, is 2.89 mₑ. Two bands meet at the edge, to within 5 meV."]}, "run_times": {"this_property": ["r²SCAN single point with band energies, 4 runs (8 atoms, 72 k-points): from 14 s (bands at 44 k-points) to 23 s (bands at 84 k-points) on 4 vCPUs (Intel Xeon), summing to 71 s.", "r²SCAN single point with band energies, 2 runs (8 atoms, 72 k-points, bands at 320 k-points): 6 to 8 s each on 16 vCPUs (AMD EPYC).", "BoltzTraP2, band interpolation and Boltzmann transport (8 atoms, 6 bands, 194 irreducible k-points): 17 s on 4 vCPUs (AMD EPYC).", "Together these used 9.6 vCPU-minutes."]}}